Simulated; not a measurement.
{"formula": "NiO2", "space_group": "R-3m", "property": "Raman spectrum", "method": {"name": "harmonic modes at Γ, from force constants by displacements in r²SCAN+U+rVV10, and Born charges by perturbation theory in r²SCAN+U, and Raman tensors by perturbation theory in r²SCAN, with Placzek's formula for a powder's areas at 532 nm and 300 K, off resonance", "program": "Our DFT code, with our own scripts for the modes, their symmetries and their areas", "known_error": "In our tests on 40 insulators, half of 110 measured Raman lines were met within 1.4%, and nine in ten within 7%; the line of largest area was the one that is measured strongest in 8 of 10 crystals (whose spectra we took from memory), and no efficiency was set against a measured one."}, "notes": ["Strongest means of largest area. Widths aren't calculated, and a narrow line may stand taller.", "The remaining notes are on the crystal's structure and ground state.", "In a compound of low-spin Fe, Co or Ni without moments, the gap in r²SCAN+U+rVV10 can be too wide as well as too narrow."], "caution": "Some of these results are doubtful; see the notes after them.", "values": {"lines_allowed_by_symmetry": 2, "strongest_line_cm-1": 605, "strongest_line_percent_of_area": 54, "strongest_line_efficiency_1e-9_per_cm_per_sr": 2700, "total_efficiency_1e-9_per_cm_per_sr": 5000, "lines": [{"frequency_cm-1": 544, "symmetry": "Eg", "area_percent_of_strongest": 85, "kinetic_energy_and_motion": "O 100%"}, {"frequency_cm-1": 605, "symmetry": "A1g", "area_percent_of_strongest": 100, "kinetic_energy_and_motion": "O 100%"}], "optical_modes_by_where_symmetry_allows_them": {"Raman": "A1g + Eg", "infrared": "A2u + Eu"}, "mean_electronic_permittivity": 9.44}, "structure": {"cell": {"a": 2.769, "c": 13.164}, "sites": [["Ni", "3a", 0, 0, 0], ["O", "6c", 0, 0, 0.2616]], "relaxed_in": "r²SCAN+U+rVV10 (U = 2.4 eV on Ni)", "starting_structure": "a calculated one from the Alexandria database"}, "ground_state": {"method": "r²SCAN+U+rVV10", "program": "our DFT code", "energy_above_hull_meV_per_atom": 156, "magnetic_order": "none"}, "repeats": [{"of": "the Raman spectrum", "report": ["The force constants were calculated again, by displacements in VASP with r²SCAN+U+rVV10, on the first calculation's structure, with no atom relaxed again. The highest mode lies at 693 cm⁻¹. The line at 605 cm⁻¹ moves to 610. The strengths weren't repeated, so the choice of the strongest line is the first calculation's. They would be compared in PBEsol, whose gap here is under the 1 eV that VASP's permittivity needs to settle.", "A value that rests on strengths which weren't repeated (here the scattering efficiency of the strongest Raman line above 50 cm⁻¹; the scattering efficiency of all the Raman lines above 50 cm⁻¹, longitudinal ones aside; the share of the strongest Raman line in the spectrum's area) isn't checked by this."], "run_times": {"this_calculation": ["Our DFT code, PBEsol DFPT Raman tensors and χ⁽²⁾ with their ground state (3 atoms, 8×8×8 k-mesh, 12×12×12 k-mesh for the density and further k-points of its own for the field's response): 19 s on 16 vCPUs (Intel Xeon)."]}}], "notes_on_the_results": {"notes": ["The line at 544 cm⁻¹ is 85% as strong as the strongest, so a small error could make them change places.", "In the vibration at 605 cm⁻¹, with the largest move of an atom taken as 0.1 Å, the first-order changes of length include +0.05 Å for Ni–O (1.86 Å long).", "With a least direct gap of only 1.57 eV in r²SCAN, the Raman strengths are rough, and in our test a gap of 1.2 eV gave ZnO the wrong strongest line. They grow fast as a gap narrows, so any error in the gap shows in them, and a laser of 2.33 eV that is near the real gap, or above it, gives other strengths, by resonance.", "A separate calculation of its harmonic spectrum, by frozen waves, found no imaginary mode at its own wavevectors."]}, "run_times": {"this_property": ["Our DFT code, r²SCAN+U+rVV10 finite-difference Γ-point phonons with their ground state (3 atoms, 500 k-points): 18 s on 4 vCPUs (AMD EPYC).", "Our DFT code, r²SCAN+U DFPT permittivity and Born charges with their ground state (3 atoms, 500 k-points, 600-point k-mesh for the field's response in a reduced basis, 2,048-point k-mesh for the sum of the electric susceptibility): 51 s on 4 vCPUs (AMD EPYC).", "Our DFT code, r²SCAN DFPT Raman tensors and χ⁽²⁾ with their ground state (3 atoms, 8×8×8 k-mesh, 10×10×10 k-mesh for the density and further k-points of its own for the field's response): 22 s on 16 vCPUs (Intel Xeon).", "Our DFT code, r²SCAN single point, 2 runs (3 atoms): 4 s (320 k-points) and 5 s (1,323 k-points) on 4 vCPUs (AMD EPYC).", "Our DFT code, r²SCAN single point with band energies, 3 runs (3 atoms, 1,323 k-points): from 6 s (bands at 11 k-points) to 10 s (bands at 215 k-points) on 4 vCPUs (Intel Xeon), summing to 23 s.", "Together these used 13 vCPU-minutes."]}}